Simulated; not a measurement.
{"material": "amorphous SiO₂/largely crystalline HfO₂ with an oxide layer of Ga", "family": "dipole layers between amorphous silica and largely crystalline hafnia", "design": {"dopant": "Ga", "codopant": null, "share": 50}, "added_cations_1e14_per_cm2": {"Ga": 7.26}, "method": "Learned potentials made this structure. NEP89 quenched the two films, and PET-MAD relaxed them, and then, with every mass set to 25 u, melted the middle of the stack at 5000 K, held it at 3200 K for 4.5 ps, cooled it to 1400 K in 9 ps and then to 100 K, and relaxed it. r²SCAN at 500 eV (PAW, Γ point, dipole correction) then relaxed it for up to 12 steps, towards 0.12 eV/Å. Atoms tagged 0 stayed where the potentials put them, and those tagged 2 moved as one body. The undoped stacks' and crystalline oxides' values were calculated beforehand in the DFT code, with the same PAW files. A threshold shift is the vacuum step of a blank, which is the same stack with a layer of HfO₂, less this stack's.", "check_against_measurements": "This method missed its check: for six elements, differences between mean shifts were 0.32 V off, where 0.25 was allowed and predicting no change gives 0.44. That supports a large change's direction, and not its size. The other quantities are unchecked. No measured shift was compared for Ga.", "limits": "There is no silicon channel, gate metal or fixed charge, and the layer was put at the interface by hand. The potentials have no explicit long-range electrostatics. PET-MAD's energies favour large dipoles more than r²SCAN's do, so it probably exaggerates differences between layers. The slab's free faces can set its gap. The melt's height is fixed by an assumed volume for each oxide, which the added thickness mostly repeats.", "note": "This is one small glass. Its step scatters from glass to glass by 0.6 to 1.2 V, depending on the layer, so only the mean of many is a prediction. A state's shares are as the DFT code divides it among the atoms, and another division would give other shares.", "zero_of_the_shifts": "The blank only adds HfO₂ to HfO₂, which should shift nothing, yet its vacuum step lies 0.26 ± 0.05 V from that of the stack with no layer, for an unknown cause. So the zero of these shifts is unsure by about that much, and those from the blank were mostly more negative than the measured ones.", "threshold_shift_of_all_cells_V": {"mean": 0.137, "standard_error": 0.067, "cells": 128, "mean_from_the_stack_with_no_layer": 0.402}, "r2SCAN": {"vacuum_step_hafnia_less_silica_eV": -2.187, "slab_gap_eV": 3.755, "highest_filled_state_shares": {"Si": 0.03, "O": 0.94, "Hf": 0.0, "Ga": 0.03}, "lowest_empty_state_shares": {"Si": 0.01, "O": 0.44, "Hf": 0.48, "Ga": 0.07}, "threshold_shift_V": 0.582, "largest_force_left_eV_per_angstrom": 0.063, "dopants": {"Ga": {"effective_coordination_number": 3.92, "oxygen_bond_angstrom": 1.857, "share_of_its_oxygens_on_Si": 0.52, "share_of_its_oxygens_on_Hf": 0.38}}, "Si_O_Si_bridges": 41, "oxygens_on_one_Si": 14, "O_O_bonds": 0}, "structure_from_the_learned_potentials": {"cell_angstrom": [10.5, 10.5, 29.0], "elements": "Si Si O O Si O O Si O Si Si Si O O O O Si Si O O O O Si O O O O O Si O Si O O O O O Si O Si O Si O O O O O O O O O Si O Si Si Si Si O Si O O O O O Si Si O O O O O O Si O Hf O Hf O O O O O O O O O Hf O Hf Hf O O O O O O Hf Hf O Hf Hf O O O O O O Hf Hf O Hf Hf Hf O O Hf O Hf O O Hf O Hf O O Hf Hf O Hf O O O O O O Hf O O O O Hf O Hf O O O O O Ga Ga O O Ga Ga Ga O Ga O O O O Ga Ga O O", "tags": "01100001000110100010110101011010010101101011100000010111000111101101010122212111112121121221121211112112222111212221222222221211222111221122111111111111111111111111", "positions_angstrom": [[4.136, 7.156, 6.552], [5.819, 6.446, 11.586], [7.73, 1.923, 11.097], [8.192, 3.64, 8.87], [0.783, 10.255, 6.204], [3.46, 0.611, 9.236], [5.888, 6.121, 8.771], [2.22, 4.99, 12.088], [10.328, 5.417, 8.149], [1.398, 2.364, 6.698], [1.23, 7.497, 6.123], [3.646, 2.372, 12.534], [7.196, 7.137, 11.091], [1.045, 3.868, 6.274], [2.795, 1.121, 11.93], [9.166, 0.664, 9.069], [3.33, 0.616, 7.629], [4.938, 7.411, 9.168], [4.482, 2.771, 11.174], [4.761, 0.127, 7.09], [1.812, 2.041, 17.929], [8.856, 5.812, 15.57], [5.347, 4.935, 7.749], [0.744, 4.73, 11.488], [4.253, 4.158, 8.658], [5.746, 4.91, 11.013], [7.31, 9.97, 7.305], [1.226, 6.92, 10.171], [8.677, 7.712, 10.908], [4.71, 5.647, 6.433], [8.573, 3.161, 10.414], [0.608, 2.029, 8.079], [0.932, 1.259, 5.569], [1.019, 0.399, 10.176], [3.703, 7.352, 8.111], [3.144, 5.006, 10.774], [5.804, 9.42, 7.374], [2.747, 9.179, 11.052], [9.741, 4.488, 15.136], [8.168, 1.87, 6.924], [0.054, 1.417, 9.434], [9.794, 10.191, 6.8], [6.757, 1.289, 15.075], [4.442, 1.874, 13.881], [2.233, 6.494, 12.827], [0.265, 6.257, 5.68], [1.03, 7.616, 7.753], [5.348, 8.243, 6.305], [2.071, 10.156, 7.222], [5.714, 8.797, 8.877], [7.937, 3.423, 7.297], [10.11, 2.584, 10.432], [8.584, 0.428, 7.548], [2.591, 0.192, 10.595], [4.449, 4.176, 10.344], [9.858, 5.231, 12.123], [6.418, 3.913, 7.12], [10.377, 4.962, 6.587], [2.784, 7.264, 5.695], [4.667, 7.274, 10.744], [9.59, 6.824, 11.955], [8.632, 4.434, 11.419], [4.72, 0.292, 16.251], [0.256, 6.779, 8.918], [5.193, 1.631, 15.331], [10.172, 4.92, 13.662], [2.973, 2.084, 6.999], [9.315, 7.447, 9.425], [0.846, 8.879, 5.353], [9.751, 2.154, 18.04], [8.918, 4.305, 6.342], [7.411, 5.872, 16.262], [3.505, 0.328, 23.583], [10.125, 7.325, 22.119], [5.991, 2.076, 21.819], [8.609, 5.654, 19.54], [5.989, 5.575, 21.826], [4.558, 7.342, 20.0], [6.77, 4.42, 16.277], [7.349, 3.992, 19.318], [4.912, 5.616, 18.142], [2.104, 7.3, 19.4], [0.74, 9.074, 21.827], [8.921, 3.151, 15.148], [0.738, 5.576, 21.833], [0.65, 7.388, 18.015], [1.942, 0.255, 19.765], [2.212, 2.076, 23.211], [5.93, 0.137, 18.239], [8.754, 3.824, 23.588], [8.714, 2.081, 21.624], [7.13, 9.076, 17.953], [9.821, 0.336, 19.869], [3.467, 2.083, 21.627], [7.304, 0.284, 19.801], [10.125, 3.826, 22.116], [2.976, 2.049, 19.605], [2.027, 9.346, 17.682], [0.613, 3.78, 18.297], [8.332, 2.131, 19.482], [5.99, 9.075, 21.824], [9.802, 3.832, 19.984], [10.144, 5.62, 18.16], [3.466, 9.074, 21.631], [3.503, 3.825, 23.586], [8.712, 5.575, 21.631], [2.211, 5.574, 23.216], [3.15, 9.082, 19.488], [4.542, 8.92, 17.968], [8.518, 9.059, 19.534], [2.211, 9.074, 23.214], [0.459, 0.394, 18.11], [8.754, 0.328, 23.578], [8.752, 7.325, 23.589], [7.46, 9.074, 23.212], [9.877, 7.378, 19.974], [10.128, 0.326, 22.111], [6.312, 3.824, 23.637], [3.462, 5.575, 21.629], [7.462, 2.076, 23.208], [3.502, 7.325, 23.584], [4.878, 0.326, 22.113], [6.315, 0.327, 23.637], [1.062, 3.824, 23.643], [3.355, 5.486, 19.461], [7.46, 5.574, 23.214], [7.282, 7.371, 19.93], [5.801, 3.73, 17.826], [1.065, 0.326, 23.637], [1.062, 7.328, 23.647], [6.312, 7.326, 23.64], [9.345, 0.65, 13.431], [4.522, 0.43, 19.725], [1.262, 7.064, 16.014], [4.874, 3.825, 22.112], [8.714, 9.072, 21.629], [4.497, 3.57, 19.658], [0.61, 4.26, 16.039], [0.74, 2.077, 21.824], [4.875, 7.323, 22.113], [1.967, 3.813, 19.87], [5.946, 7.382, 18.385], [9.967, 9.014, 18.02], [2.206, 5.18, 17.824], [3.693, 5.288, 15.152], [3.71, 8.127, 15.073], [2.722, 3.674, 12.944], [0.249, 10.218, 14.351], [1.931, 7.998, 14.502], [0.756, 8.685, 13.23], [9.924, 0.384, 15.931], [8.568, 0.477, 11.769], [4.821, 6.646, 14.772], [2.151, 5.355, 15.973], [1.913, 9.924, 15.096], [8.573, 1.413, 15.102], [4.757, 2.741, 16.45], [5.606, 6.54, 13.153], [7.659, 6.298, 17.819], [6.811, 1.915, 17.993], [3.351, 9.548, 16.267], [1.616, 7.896, 11.64], [6.246, 6.984, 15.958], [8.696, 9.279, 11.302]]}, "structure_after_r2SCAN": {"cell_angstrom": [10.5, 10.5, 29.0], "elements": "Si Si O O Si O O Si O Si Si Si O O O O Si Si O O O O Si O O O O O Si O Si O O O O O Si O Si O Si O O O O O O O O O Si O Si Si Si Si O Si O O O O O Si Si O O O O O O Si O Hf O Hf O O O O O O O O O Hf O Hf Hf O O O O O O Hf Hf O Hf Hf O O O O O O Hf Hf O Hf Hf Hf O O Hf O Hf O O Hf O Hf O O Hf Hf O Hf O O O O O O Hf O O O O Hf O Hf O O O O O Ga Ga O O Ga Ga Ga O Ga O O O O Ga Ga O O", "tags": "01100001000110100010110101011010010101101011100000010111000111101101010122212111112121121221121211112112222111212221222222221211222111221122111111111111111111111111", "positions_angstrom": [[4.136, 7.156, 6.552], [5.82, 6.353, 11.516], [7.612, 1.904, 10.993], [8.192, 3.64, 8.87], [0.783, 10.255, 6.204], [3.46, 0.611, 9.236], [5.888, 6.121, 8.771], [2.124, 4.96, 11.974], [10.328, 5.417, 8.149], [1.398, 2.364, 6.698], [1.23, 7.497, 6.123], [3.508, 2.342, 12.439], [7.183, 7.039, 11.016], [1.045, 3.868, 6.274], [2.658, 1.084, 11.879], [9.166, 0.664, 9.069], [3.33, 0.616, 7.629], [4.938, 7.411, 9.168], [4.369, 2.724, 11.105], [4.761, 0.127, 7.09], [1.656, 1.882, 17.602], [8.654, 5.665, 15.255], [5.347, 4.935, 7.749], [0.68, 4.72, 11.291], [4.253, 4.158, 8.658], [5.739, 4.818, 10.954], [7.31, 9.97, 7.305], [1.255, 6.888, 10.134], [8.637, 7.671, 10.855], [4.71, 5.647, 6.433], [8.524, 3.12, 10.39], [0.608, 2.029, 8.079], [0.932, 1.259, 5.569], [0.995, 0.31, 10.104], [3.703, 7.352, 8.111], [3.144, 5.013, 10.75], [5.804, 9.42, 7.374], [2.81, 9.151, 10.978], [9.6, 4.363, 14.898], [8.168, 1.87, 6.924], [0.06, 1.399, 9.426], [9.794, 10.191, 6.8], [6.652, 1.182, 14.885], [4.334, 1.841, 13.744], [2.137, 6.451, 12.746], [0.265, 6.257, 5.68], [1.03, 7.616, 7.753], [5.348, 8.243, 6.305], [2.071, 10.156, 7.222], [5.714, 8.797, 8.877], [7.937, 3.423, 7.297], [10.058, 2.499, 10.478], [8.584, 0.428, 7.548], [2.565, 0.155, 10.542], [4.414, 4.139, 10.313], [9.823, 5.2, 12.0], [6.418, 3.913, 7.12], [10.377, 4.962, 6.587], [2.784, 7.264, 5.695], [4.664, 7.231, 10.739], [9.547, 6.787, 11.901], [8.569, 4.39, 11.389], [4.634, 0.096, 15.957], [0.256, 6.779, 8.918], [5.084, 1.493, 15.148], [10.22, 4.834, 13.509], [2.973, 2.084, 6.999], [9.324, 7.454, 9.394], [0.846, 8.879, 5.353], [9.594, 2.002, 17.724], [8.918, 4.305, 6.342], [7.208, 5.712, 15.951], [3.319, 0.168, 23.252], [9.939, 7.166, 21.788], [5.805, 1.916, 21.488], [8.442, 5.485, 19.218], [5.803, 5.416, 21.495], [4.394, 7.2, 19.677], [6.524, 4.277, 15.938], [7.196, 3.824, 19.034], [4.741, 5.461, 17.851], [1.935, 7.149, 19.123], [0.554, 8.914, 21.496], [8.753, 3.047, 14.857], [0.552, 5.417, 21.501], [0.481, 7.226, 17.745], [1.794, 0.113, 19.448], [2.026, 1.917, 22.88], [5.79, -0.005, 17.934], [8.568, 3.665, 23.257], [8.528, 1.922, 21.292], [6.966, 8.922, 17.636], [9.66, 0.179, 19.538], [3.281, 1.923, 21.296], [7.147, 0.112, 19.492], [9.939, 3.666, 21.785], [2.838, 1.89, 19.26], [1.853, 9.162, 17.393], [0.459, 3.614, 18.002], [8.188, 1.956, 19.166], [5.804, 8.915, 21.493], [9.641, 3.667, 19.67], [9.969, 5.455, 17.854], [3.28, 8.914, 21.299], [3.317, 3.666, 23.254], [8.526, 5.415, 21.3], [2.025, 5.415, 22.885], [2.983, 8.928, 19.178], [4.373, 8.768, 17.655], [8.35, 8.896, 19.201], [2.025, 8.914, 22.883], [0.299, 0.237, 17.771], [8.568, 0.169, 23.247], [8.566, 7.166, 23.258], [7.274, 8.914, 22.881], [9.715, 7.218, 19.647], [9.942, 0.166, 21.78], [6.126, 3.665, 23.306], [3.276, 5.415, 21.298], [7.276, 1.917, 22.877], [3.316, 7.165, 23.253], [4.692, 0.167, 21.782], [6.129, 0.168, 23.306], [0.876, 3.664, 23.312], [3.19, 5.344, 19.152], [7.274, 5.415, 22.883], [7.124, 7.207, 19.602], [5.668, 3.598, 17.576], [0.879, 0.167, 23.306], [0.876, 7.168, 23.316], [6.126, 7.166, 23.309], [9.286, 0.609, 13.223], [4.373, 0.267, 19.414], [1.062, 6.893, 15.733], [4.688, 3.666, 21.781], [8.528, 8.912, 21.298], [4.354, 3.435, 19.384], [0.446, 4.082, 15.816], [0.554, 1.918, 21.493], [4.689, 7.164, 21.782], [1.818, 3.638, 19.554], [5.785, 7.227, 18.058], [9.793, 8.848, 17.697], [2.027, 5.064, 17.543], [3.552, 5.112, 14.952], [3.542, 7.969, 14.841], [2.548, 3.616, 12.826], [0.184, 10.168, 14.098], [1.761, 7.86, 14.286], [0.655, 8.653, 12.995], [9.836, 0.272, 15.694], [8.481, 0.447, 11.573], [4.639, 6.495, 14.576], [1.97, 5.201, 15.693], [1.814, 9.833, 14.867], [8.469, 1.298, 14.869], [4.573, 2.506, 16.336], [5.623, 6.391, 13.085], [7.48, 6.08, 17.517], [6.696, 1.762, 17.701], [3.234, 9.391, 16.013], [1.64, 7.906, 11.527], [6.06, 6.869, 15.756], [8.572, 9.233, 11.223]]}, "run_times": ["melt and quench of 2 cells with the learned potential PET-MAD, 64 runs (164 atoms): 2,658 to 6,344 s each on 4 vCPUs (AMD EPYC, Intel Xeon).", "r²SCAN relaxation, 128 runs (164 atoms): 89 to 1,094 s each on 16 vCPUs (AMD EPYC, Intel Xeon).", "HSE06 single point, 4 runs (164 atoms): 358 to 728 s each on 16 vCPUs (AMD EPYC, Intel Xeon)."]}